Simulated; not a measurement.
{"material": "amorphous SiO₂/largely crystalline HfO₂ with an oxide layer of 75% Ra and 25% Ta", "family": "dipole layers between amorphous silica and largely crystalline hafnia", "design": {"dopant": "Ra", "codopant": "Ta", "share": 25}, "added_cations_1e14_per_cm2": {"Ra": 5.44, "Ta": 1.81}, "method": "Learned potentials made this structure. NEP89 quenched the two films, and PET-MAD relaxed them, and then, with every mass set to 25 u, melted the middle of the stack at 5000 K, held it at 3200 K for 4.5 ps, cooled it to 1400 K in 9 ps and then to 100 K, and relaxed it. r²SCAN at 500 eV (PAW, Γ point, dipole correction) then relaxed it for up to 12 steps, towards 0.12 eV/Å. Atoms tagged 0 stayed where the potentials put them, and those tagged 2 moved as one body. The undoped stacks' and crystalline oxides' values were calculated beforehand in the DFT code, with the same PAW files. A threshold shift is the vacuum step of a blank, which is the same stack with a layer of HfO₂, less this stack's.", "check_against_measurements": "This method missed its check: for six elements, differences between mean shifts were 0.32 V off, where 0.25 was allowed and predicting no change gives 0.44. That supports a large change's direction, and not its size. The other quantities are unchecked. No measured shift was compared for Ra.", "limits": "There is no silicon channel, gate metal or fixed charge, and the layer was put at the interface by hand. The potentials have no explicit long-range electrostatics. PET-MAD's energies favour large dipoles more than r²SCAN's do, so it probably exaggerates differences between layers. The slab's free faces can set its gap. The melt's height is fixed by an assumed volume for each oxide, which the added thickness mostly repeats.", "note": "This is one small glass. Its step scatters from glass to glass by 0.6 to 1.2 V, depending on the layer, so only the mean of many is a prediction. A state's shares are as the DFT code divides it among the atoms, and another division would give other shares.", "zero_of_the_shifts": "The blank only adds HfO₂ to HfO₂, which should shift nothing, yet its vacuum step lies 0.26 ± 0.05 V from that of the stack with no layer, for an unknown cause. So the zero of these shifts is unsure by about that much, and those from the blank were mostly more negative than the measured ones.", "threshold_shift_of_all_cells_V": {"mean": -0.951, "standard_error": 0.089, "cells": 128, "mean_from_the_stack_with_no_layer": -0.686}, "r2SCAN": {"vacuum_step_hafnia_less_silica_eV": 1.666, "slab_gap_eV": 2.602, "highest_filled_state_shares": {"O": 0.96, "Si": 0.0, "Hf": 0.04, "Ta": 0.0, "Ra": 0.0}, "lowest_empty_state_shares": {"O": 0.69, "Si": 0.3, "Hf": 0.0, "Ta": 0.0, "Ra": 0.0}, "threshold_shift_V": -3.342, "largest_force_left_eV_per_angstrom": 0.609, "dopants": {"Ra": {"effective_coordination_number": 5.94, "oxygen_bond_angstrom": 2.795, "share_of_its_oxygens_on_Si": 0.07, "share_of_its_oxygens_on_Hf": 0.93}, "Ta": {"effective_coordination_number": 4.2, "oxygen_bond_angstrom": 1.885, "share_of_its_oxygens_on_Si": 0.22, "share_of_its_oxygens_on_Hf": 0.67}}, "Si_O_Si_bridges": 45, "oxygens_on_one_Si": 5, "O_O_bonds": 0}, "structure_from_the_learned_potentials": {"cell_angstrom": [10.5, 10.5, 30.0], "elements": "O O O O Si O O Si Si Si O O Si O O O O Si Si O O O O O Si Si O Si O O O O O Si Si Si O Si Si Si Si O O O O O O Si O O O O O O O O O O Si Si Si O O Si O O Si O O O Si O O O Hf O O Hf O O O Hf O O Hf O Hf Hf O O O O Hf Hf Hf O O O Hf Hf O O O O O O O Hf Hf Hf Hf O O Hf Hf O O O O Hf O O Hf Hf O Hf O Hf O O O Hf O O O O O O Hf O O O O O O Ta Ra O O Ra Ra O Ra Ta Ra O Ra O O O O O O", "tags": "0100101111100111011011101001101010000000011100100110101000010000011011102121121212222122211211122112222222111111122211111211211212121212222212111111111111111111111", "positions_angstrom": [[6.782, 2.084, 7.44], [7.774, 8.04, 10.792], [2.41, 1.189, 8.237], [6.141, 0.869, 5.2], [1.331, 8.535, 10.848], [6.708, 7.78, 6.468], [5.711, 9.56, 10.845], [10.232, 2.13, 10.703], [10.079, 4.836, 9.685], [5.466, 2.409, 13.315], [2.326, 3.303, 12.315], [4.824, 8.987, 5.321], [7.979, 6.825, 6.886], [4.976, 3.466, 12.222], [4.708, 6.192, 9.75], [0.744, 4.88, 10.87], [10.348, 5.186, 8.122], [2.388, 0.713, 9.759], [8.893, 7.403, 9.809], [9.706, 1.882, 7.842], [1.246, 1.597, 10.439], [4.813, 9.524, 15.414], [8.907, 5.827, 10.174], [5.014, 4.557, 7.637], [5.318, 0.6, 10.949], [10.426, 5.354, 6.506], [1.465, 5.712, 6.054], [0.85, 4.062, 12.302], [1.93, 9.55, 9.476], [2.702, 5.34, 8.332], [9.597, 3.311, 9.822], [10.083, 3.88, 5.95], [10.298, 2.748, 12.216], [9.359, 0.531, 8.677], [7.016, 2.098, 5.827], [4.957, 0.007, 5.928], [5.346, 5.989, 5.378], [6.513, 0.741, 8.297], [1.21, 9.049, 7.96], [5.143, 7.518, 5.988], [9.977, 2.309, 6.296], [5.869, 1.134, 12.384], [5.257, 7.38, 11.948], [0.786, 4.912, 13.642], [9.336, 6.486, 6.011], [7.905, 10.429, 8.315], [3.7, 0.738, 10.68], [2.366, 6.455, 7.205], [0.948, 1.643, 5.961], [4.258, 1.82, 14.261], [6.056, 1.329, 9.727], [7.331, 5.355, 7.076], [10.439, 7.929, 10.207], [8.602, 1.874, 5.487], [3.78, 3.713, 9.999], [1.222, 7.476, 7.75], [6.362, 3.542, 5.427], [3.753, 7.246, 6.851], [2.174, 0.802, 6.641], [4.021, 6.774, 11.111], [5.979, 4.816, 6.357], [10.334, 9.829, 8.236], [5.356, 10.391, 7.526], [4.13, 4.898, 8.953], [1.809, 9.721, 6.613], [2.67, 7.619, 10.83], [3.61, 3.974, 11.598], [3.577, 0.885, 5.82], [9.359, 0.823, 10.294], [3.457, 5.531, 11.956], [6.492, 8.438, 11.716], [8.545, 7.534, 8.206], [7.688, 5.492, 22.973], [6.964, 6.303, 14.252], [2.436, 6.611, 23.27], [7.971, 0.267, 18.748], [4.058, 4.72, 14.619], [9.438, 1.36, 23.271], [0.602, 0.973, 18.738], [7.686, 8.018, 22.781], [5.45, 1.482, 17.0], [4.186, 4.028, 24.37], [4.178, 2.771, 22.787], [5.937, 7.984, 24.733], [2.436, 1.363, 23.271], [2.416, 4.035, 20.019], [5.938, 6.61, 23.265], [4.186, 9.277, 24.368], [2.439, 5.177, 24.8], [2.502, 6.656, 21.16], [4.04, 9.556, 19.307], [0.684, 8.018, 22.784], [7.804, 0.158, 20.725], [9.11, 9.761, 17.32], [3.974, 5.124, 20.714], [5.94, 5.176, 24.794], [0.685, 2.769, 22.789], [5.61, 6.449, 21.107], [2.154, 4.257, 15.087], [5.938, 1.36, 23.27], [9.438, 2.733, 24.742], [2.434, 7.985, 24.739], [5.937, 10.424, 24.796], [2.438, 10.426, 24.798], [4.186, 0.246, 22.978], [7.686, 2.768, 22.786], [2.657, 3.388, 16.986], [6.35, 8.185, 15.022], [5.765, 5.775, 18.236], [0.609, 0.214, 20.551], [4.852, 8.348, 20.512], [1.089, 2.54, 15.075], [9.546, 9.239, 20.812], [0.687, 9.273, 24.369], [7.688, 9.273, 24.367], [9.438, 10.423, 24.798], [2.193, 1.188, 21.198], [1.49, 9.077, 19.791], [5.378, 6.685, 16.182], [0.913, 2.053, 17.061], [5.982, 7.643, 18.859], [7.688, 0.243, 22.98], [2.004, 4.918, 18.219], [7.864, 7.427, 19.998], [9.436, 7.982, 24.736], [0.637, 7.555, 20.603], [0.186, 3.744, 17.901], [7.689, 4.026, 24.366], [5.279, 4.221, 19.498], [9.436, 5.176, 24.796], [3.693, 6.074, 18.774], [0.688, 4.025, 24.373], [6.465, 3.248, 14.263], [5.936, 2.736, 24.738], [0.133, 8.928, 16.37], [0.688, 0.242, 22.978], [0.689, 5.49, 22.98], [2.436, 2.735, 24.743], [9.439, 6.609, 23.267], [4.178, 8.02, 22.784], [9.44, 1.388, 21.124], [4.186, 5.494, 22.979], [7.68, 5.679, 18.918], [9.393, 6.532, 21.105], [6.657, 9.019, 20.78], [5.851, 5.024, 15.036], [7.792, 2.621, 17.843], [0.754, 6.345, 18.96], [6.453, 4.482, 16.707], [0.062, 0.221, 14.032], [9.561, 6.343, 16.613], [1.697, 5.754, 16.301], [10.203, 3.947, 20.667], [4.289, 0.774, 15.841], [4.144, 1.622, 19.612], [2.601, 0.641, 16.595], [2.585, 8.456, 17.413], [9.614, 1.134, 16.496], [1.171, 9.458, 12.078], [6.903, 8.881, 13.202], [8.941, 8.098, 18.504], [6.212, 1.256, 21.104], [7.8, 8.936, 16.023]]}, "structure_after_r2SCAN": {"cell_angstrom": [10.5, 10.5, 30.0], "elements": "O O O O Si O O Si Si Si O O Si O O O O Si Si O O O O O Si Si O Si O O O O O Si Si Si O Si Si Si Si O O O O O O Si O O O O O O O O O O Si Si Si O O Si O O Si O O O Si O O O Hf O O Hf O O O Hf O O Hf O Hf Hf O O O O Hf Hf Hf O O O Hf Hf O O O O O O O Hf Hf Hf Hf O O Hf Hf O O O O Hf O O Hf Hf O Hf O Hf O O O Hf O O O O O O Hf O O O O O O Ta Ra O O Ra Ra O Ra Ta Ra O Ra O O O O O O", "tags": "0100101111100111011011101001101010000000011100100110101000010000011011102121121212222122211211122112222222111111122211111211211212121212222212111111111111111111111", "positions_angstrom": [[6.782, 2.084, 7.44], [7.831, 8.025, 10.732], [2.41, 1.189, 8.237], [6.141, 0.869, 5.2], [1.379, 8.454, 10.82], [6.708, 7.78, 6.468], [5.806, 9.558, 10.764], [10.257, 2.08, 10.714], [10.116, 4.803, 9.716], [5.42, 2.325, 13.375], [2.359, 3.26, 12.295], [4.824, 8.987, 5.321], [7.979, 6.825, 6.886], [5.004, 3.298, 12.147], [4.751, 6.184, 9.716], [0.725, 4.854, 10.956], [10.348, 5.186, 8.122], [2.409, 0.67, 9.76], [8.938, 7.356, 9.793], [9.706, 1.882, 7.842], [1.256, 1.54, 10.414], [4.757, 9.424, 14.998], [8.918, 5.784, 10.15], [5.014, 4.557, 7.637], [5.349, 0.574, 10.965], [10.426, 5.354, 6.506], [1.465, 5.712, 6.054], [0.843, 3.948, 12.369], [1.963, 9.51, 9.438], [2.702, 5.34, 8.332], [9.664, 3.271, 9.803], [10.083, 3.88, 5.95], [10.293, 2.662, 12.209], [9.359, 0.531, 8.677], [7.016, 2.098, 5.827], [4.957, 0.007, 5.928], [5.346, 5.989, 5.378], [6.513, 0.741, 8.297], [1.21, 9.049, 7.96], [5.143, 7.518, 5.988], [9.977, 2.309, 6.296], [5.846, 1.03, 12.425], [5.308, 7.418, 11.893], [0.798, 4.565, 13.814], [9.336, 6.486, 6.011], [7.905, 10.429, 8.315], [3.729, 0.657, 10.645], [2.366, 6.455, 7.205], [0.948, 1.643, 5.961], [4.121, 1.756, 14.214], [6.052, 1.332, 9.721], [7.331, 5.355, 7.076], [10.493, 7.858, 10.143], [8.602, 1.874, 5.487], [3.773, 3.72, 9.989], [1.222, 7.476, 7.75], [6.362, 3.542, 5.427], [3.753, 7.246, 6.851], [2.174, 0.802, 6.641], [4.086, 6.751, 11.1], [5.979, 4.816, 6.357], [10.334, 9.829, 8.236], [5.356, 10.391, 7.526], [4.13, 4.898, 8.953], [1.809, 9.721, 6.613], [2.712, 7.54, 10.749], [3.663, 3.937, 11.618], [3.577, 0.885, 5.82], [9.35, 0.807, 10.282], [3.57, 5.504, 11.957], [6.568, 8.446, 11.664], [8.545, 7.534, 8.206], [7.894, 4.565, 22.912], [6.904, 6.123, 14.103], [2.642, 5.684, 23.208], [8.075, -0.37, 18.686], [4.107, 4.391, 14.494], [9.644, 0.433, 23.21], [0.776, 0.24, 18.733], [7.892, 7.091, 22.72], [5.385, 0.893, 16.889], [4.392, 3.101, 24.308], [4.384, 1.844, 22.725], [6.142, 7.057, 24.671], [2.642, 0.436, 23.21], [2.637, 3.047, 19.93], [6.144, 5.683, 23.203], [4.391, 8.35, 24.306], [2.645, 4.25, 24.738], [2.748, 5.716, 21.109], [4.14, 8.512, 19.255], [0.889, 7.091, 22.722], [7.917, -0.621, 20.656], [9.131, 8.968, 17.292], [4.173, 4.055, 20.712], [6.145, 4.249, 24.732], [0.89, 1.842, 22.727], [5.78, 5.471, 21.008], [2.345, 3.476, 14.972], [6.143, 0.433, 23.208], [9.643, 1.806, 24.68], [2.64, 7.058, 24.678], [6.142, 9.497, 24.735], [2.643, 9.499, 24.736], [4.392, -0.682, 22.916], [7.892, 1.841, 22.724], [2.956, 2.466, 16.752], [6.259, 8.019, 14.866], [6.176, 4.837, 18.604], [0.8, -0.646, 20.464], [5.027, 7.395, 20.464], [1.158, 1.831, 14.941], [9.503, 8.353, 20.654], [0.892, 8.346, 24.307], [7.893, 8.346, 24.305], [9.643, 9.496, 24.737], [2.41, 0.17, 21.139], [1.519, 8.163, 19.696], [5.133, 6.615, 15.861], [0.953, 1.21, 16.95], [6.27, 6.768, 18.899], [7.893, -0.684, 22.918], [2.299, 3.991, 18.151], [8.181, 6.753, 20.076], [9.642, 7.054, 24.674], [0.966, 6.551, 20.524], [0.437, 2.933, 17.786], [7.894, 3.099, 24.305], [5.581, 3.164, 19.598], [9.641, 4.248, 24.734], [3.983, 5.062, 18.793], [0.893, 3.098, 24.311], [6.489, 3.061, 14.298], [6.141, 1.809, 24.676], [0.051, 8.238, 16.142], [0.893, -0.685, 22.917], [0.894, 4.563, 22.918], [2.641, 1.808, 24.682], [9.644, 5.682, 23.205], [4.384, 7.093, 22.722], [9.628, 0.458, 21.088], [4.391, 4.567, 22.917], [8.09, 4.742, 19.129], [9.689, 5.693, 21.07], [6.772, 8.216, 20.798], [5.8, 4.971, 15.06], [7.722, 1.911, 17.528], [1.053, 5.421, 18.874], [6.618, 4.384, 16.664], [-0.414, -0.511, 14.015], [9.805, 5.467, 16.614], [1.966, 4.886, 16.299], [10.187, 3.045, 20.527], [4.073, 0.522, 15.747], [4.284, 0.638, 19.516], [2.565, -0.17, 16.562], [2.724, 7.621, 17.24], [9.664, 0.432, 16.456], [1.206, 9.383, 12.03], [7.076, 8.838, 13.112], [8.991, 7.269, 18.327], [6.329, 0.411, 21.086], [7.665, 8.671, 15.969]]}, "run_times": ["melt and quench of 2 cells with the learned potential PET-MAD, 64 runs (163 atoms): 2,093 to 5,482 s each on 4 vCPUs (AMD EPYC, Intel Xeon).", "r²SCAN relaxation, 128 runs (163 atoms): 359 to 2,235 s each on 16 vCPUs (AMD EPYC, Intel Xeon).", "HSE06 single point, 4 runs (163 atoms): 521 to 1,198 s each on 16 vCPUs (AMD EPYC, Intel Xeon)."]}